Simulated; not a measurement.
{"formula": "Ba4PbS5", "space_group": "I4", "property": "refractive index and optical absorption", "method": {"name": "r²SCAN with spin–orbit coupling, by independent particles, with the shift that would give HSE06's gap without the coupling, and without excitons, local fields or phonons", "program": "dft", "known_error": "In our tests it missed 15 measured gaps of compounds of Tl, Pb or Bi by 0.4 eV on average, mostly too low, and eight refractive indices were 4% too high."}, "notes": ["Each transition is smeared by 0.1 eV, which limits how well an onset is placed.", "The onsets share the error of HSE06's gap. In our tests on 150 semiconductors to which it gave 1 to 4 eV, HSE06 missed the measured gap by 0.3 eV on average, and was up to about 1 eV too narrow in ionic ones.", "The remaining notes are on the crystal's structure and ground state.", "The gap in r²SCAN+rVV10 is typically 20 to 30% too narrow, by our tests."], "structure": {"cell": {"a": 9.964, "c": 6.353}, "sites": [["Ba", "8c", 0.1004, 0.2985, 0], ["Pb", "2a", 0, 0, 0.4791], ["S", "2a", 0, 0, 0.0476], ["S", "8c", 0.0975, 0.2948, 0.4992]], "relaxed_in": "r²SCAN+rVV10", "starting_structure": "a calculated one from the Alexandria database"}, "values": {"refractive_index_at_long_wavelengths": 2.3, "electronic_permittivity": 5.27, "refractive_index_at_589_nm": 2.46, "refractive_index_at_589_nm_by_polarisation": {"across c": 2.44, "along c": 2.49}, "birefringence_at_long_wavelengths": 0.011, "birefringence_at_589_nm": 0.045, "abbe_number": 9.5, "onset_of_direct_absorption_at_1_per_μm_eV": 3.12, "onset_above_band_gap_eV": 0.1, "onset_of_direct_absorption_at_10_per_μm_eV": 3.12, "direct_absorption_at_589_nm_per_μm": 0, "efficiency_of_an_ideal_solar_cell_0.5_μm_thick_by_direct_absorption_percent": 3.2}, "ground_state": {"method": "r²SCAN+rVV10", "program": "dft", "energy_above_hull_meV_per_atom": 4, "magnetic_order": "none"}, "notes_on_the_results": {"notes": ["Every transition is moved up by 0.49 eV, which without the coupling would make the least direct gap 3.31 eV, as in HSE06. The coupling narrows r²SCAN's least direct gap by 0.19 eV, to 2.63 eV, which the shift makes 3.12 eV. It narrows r²SCAN's band gap by 0.01 eV, and the same change turns the 3.04 eV in HSE06 into 3.02 eV.", "Up to 10 eV, the mean ε₂, smoothed by 0.1 eV, has peaks of 6.7 at 4.3 eV, 7.2 at 5.3 eV and 5.9 at 7.5 eV.", "Sunlight (AM1.5G) offers 1.7 mA/cm² above the band gap of 3.02 eV, of which a film 500 nm thick on a mirror, with no reflection at its front, absorbs 1.3 by direct transitions. With only the radiative loss of a perfect absorber with that gap, a film's efficiency would be 3.2%.", "Without the coupling, by the same functional and shift, absorption would reach 1 per μm at 3.41 eV, which is 0.37 eV above its band gap of 3.04 eV; the index at 589 nm would be 2.41; the Abbe number would be 12.1; a film's efficiency would be 1.6%."]}, "run_times": {"this_property": ["r²SCAN single point, 2 runs (10 atoms): 11 s (32 k-points) and 26 s (160 k-points) on 4 vCPUs (Intel Xeon).", "r²SCAN single point with band energies, 2 runs (10 atoms, 32 k-points): 13 s (bands at 46 k-points) and 13 s (bands at 41 k-points) on 4 vCPUs (AMD EPYC).", "HSE06 single point with band energies (10 atoms, 45 k-points, bands at 7 k-points): 24 s on 16 vCPUs (Intel Xeon).", "r²SCAN+SOC single point with band energies (10 atoms, 32 k-points, with a search for the band edges over many further k-points): 10 s on 16 vCPUs (Intel Xeon).", "r²SCAN+SOC single point with independent-particle optics (10 atoms, 5×5×5 k-mesh, 15×15×15 k-mesh for the optics, 236 bands): 12 min on 16 vCPUs (Intel Xeon).", "r²SCAN single point with independent-particle optics (10 atoms, 5×5×5 k-mesh, 15×15×15 k-mesh for the optics, 118 bands): 2.1 min on 16 vCPUs (Intel Xeon).", "r²SCAN single point with independent-particle optics (10 atoms, 48 k-points, 12-point k-mesh for the optics, 118 bands, k·p interpolation between the k-points): 57 s on 4 vCPUs (Intel Xeon).", "Together these used 4.1 vCPU-hours."]}}